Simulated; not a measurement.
{"material": "amorphous SiO₂/largely crystalline HfO₂ with an oxide layer of 50% P and 50% Tc", "family": "dipole layers between amorphous silica and largely crystalline hafnia", "design": {"dopant": "P", "codopant": "Tc", "share": 50}, "added_cations_1e14_per_cm2": {"P": 3.63, "Tc": 3.63}, "method": "Learned potentials made this structure. NEP89 quenched the two films, and PET-MAD relaxed them, and then, with every mass set to 25 u, melted the middle of the stack at 5000 K, held it at 3200 K for 4.5 ps, cooled it to 1400 K in 9 ps and then to 100 K, and relaxed it. r²SCAN at 500 eV (PAW, Γ point, dipole correction) then relaxed it for up to 12 steps, towards 0.12 eV/Å. Atoms tagged 0 stayed where the potentials put them, and those tagged 2 moved as one body. The undoped stacks' and crystalline oxides' values were calculated beforehand in the DFT code, with the same PAW files. A threshold shift is the vacuum step of a blank, which is the same stack with a layer of HfO₂, less this stack's. In trials with P alone, no chain of bonds joined the silica to the hafnia in 3 of 16 cells. The shift of such a cell is that of two separate faces with the oxide between them, and not of a bonded gate stack. In trials with Tc alone, no chain of bonds joined the silica to the hafnia in 8 of 11 cells. The shift of such a cell is that of two separate faces with the oxide between them, and not of a bonded gate stack.", "check_against_measurements": "This method missed its check: for six elements, differences between mean shifts were 0.32 V off, where 0.25 was allowed and predicting no change gives 0.44. That supports a large change's direction, and not its size. The other quantities are unchecked. No measured shift was compared for P. No measured shift was compared for Tc.", "limits": "There is no silicon channel, gate metal or fixed charge, and the layer was put at the interface by hand. The potentials have no explicit long-range electrostatics. PET-MAD's energies favour large dipoles more than r²SCAN's do, so it probably exaggerates differences between layers. The slab's free faces can set its gap. The melt's height is fixed by an assumed volume for each oxide, which the added thickness mostly repeats.", "note": "This is one small glass. Its step scatters from glass to glass by 0.6 to 1.2 V, depending on the layer, so only the mean of many is a prediction. A state's shares are as the DFT code divides it among the atoms, and another division would give other shares.", "zero_of_the_shifts": "The blank only adds HfO₂ to HfO₂, which should shift nothing, yet its vacuum step lies 0.26 ± 0.05 V from that of the stack with no layer, for an unknown cause. So the zero of these shifts is unsure by about that much, and those from the blank were mostly more negative than the measured ones.", "left_out_of_the_mean_because": "the gap was under 0.2 eV", "r2SCAN": {"vacuum_step_hafnia_less_silica_eV": 0.748, "slab_gap_eV": 0.041, "highest_filled_state_shares": {"Si": 0.0, "O": 0.95, "Hf": 0.05, "Tc": 0.0, "P": 0.0}, "lowest_empty_state_shares": {"Si": 0.02, "O": 0.48, "Hf": 0.0, "Tc": 0.5, "P": 0.0}, "threshold_shift_V": -1.989, "largest_force_left_eV_per_angstrom": 0.698, "dopants": {"P": {"effective_coordination_number": 3.93, "oxygen_bond_angstrom": 1.539, "share_of_its_oxygens_on_Si": 0.19, "share_of_its_oxygens_on_Hf": 0.62}, "Tc": {"effective_coordination_number": 3.61, "oxygen_bond_angstrom": 1.719, "share_of_its_oxygens_on_Si": 0.19, "share_of_its_oxygens_on_Hf": 0.19}}, "Si_O_Si_bridges": 45, "oxygens_on_one_Si": 6, "O_O_bonds": 0}, "structure_from_the_learned_potentials": {"cell_angstrom": [10.5, 10.5, 31.0], "elements": "Si Si O O O O Si Si O Si Si Si O O Si O O O O O Si Si Si O Si Si O O Si Si O Si O O O O O Si Si O O O O O O O O O O O Si O Si O O O Si O O O Si O O O O O O O O Si Si O O O O O Hf Hf Hf O O O Hf O O O O O Hf O Hf O Hf O O O O Hf O O Hf O Hf Hf Hf O O Hf Hf O Hf O O O O O Hf O O O O O Hf Hf Hf O Hf O Hf O O O O O O Hf O O O O O Hf O Hf O O Tc O P Tc P O O O O O O O Tc O Tc O O P O O O O O O O O P O O O", "tags": "11101110100010000010101010011111000100001110011001001010010111100110010111211111121212222121212112221222111211222212111221212112221111222222112111111111111111111111111111111111", "positions_angstrom": [[1.564, 0.754, 12.221], [8.187, 0.953, 8.941], [1.743, 5.691, 9.311], [2.651, 1.291, 7.021], [9.757, 3.393, 13.61], [0.074, 1.198, 11.822], [1.791, 8.829, 13.986], [8.625, 1.405, 5.912], [1.868, 6.488, 17.412], [2.862, 2.906, 6.952], [1.826, 6.92, 8.305], [10.411, 3.842, 5.862], [6.169, 5.402, 12.13], [6.499, 3.457, 7.185], [7.624, 4.631, 7.229], [4.256, 3.054, 6.03], [7.015, 5.874, 6.405], [8.949, 10.359, 5.489], [9.238, 9.27, 11.94], [7.37, 8.236, 5.364], [9.294, 0.308, 11.477], [3.783, 0.12, 7.059], [2.797, 4.539, 9.632], [3.461, 9.398, 6.028], [8.767, 7.818, 11.354], [7.291, 8.768, 8.57], [8.755, 1.414, 7.555], [5.224, 7.54, 12.428], [0.998, 6.498, 12.337], [7.442, 3.828, 9.97], [8.12, 1.222, 12.2], [3.71, 7.901, 12.001], [2.096, 7.242, 5.158], [6.136, 8.044, 7.68], [7.091, 1.838, 5.426], [1.271, 4.905, 12.728], [9.135, 4.276, 6.775], [0.604, 6.722, 5.646], [6.324, 7.329, 6.216], [3.176, 3.6, 8.41], [2.104, 3.549, 10.69], [9.403, 2.974, 18.136], [7.737, 2.317, 9.594], [7.843, 4.937, 8.793], [9.776, 2.42, 5.28], [7.881, 8.034, 9.968], [1.721, 8.365, 9.148], [1.421, 3.504, 6.445], [3.222, 7.095, 7.481], [8.402, 4.056, 11.306], [3.409, 7.758, 6.003], [8.639, 8.682, 7.611], [4.987, 4.581, 11.401], [4.869, 7.239, 5.494], [3.958, 8.661, 10.619], [10.0, 7.893, 5.381], [8.78, 8.806, 5.962], [1.263, 10.268, 13.498], [7.026, 10.352, 8.818], [10.128, 6.841, 11.432], [2.321, 3.69, 12.287], [9.11, 1.718, 15.529], [2.469, 6.878, 11.712], [5.224, 0.85, 6.834], [3.758, 9.966, 8.52], [2.199, 0.012, 10.868], [4.107, 5.297, 10.241], [0.204, 5.249, 5.025], [0.657, 6.54, 7.263], [2.834, 9.431, 9.751], [5.748, 2.313, 6.313], [9.296, 0.273, 9.872], [4.593, 4.658, 17.383], [3.682, 2.477, 21.722], [7.939, 2.481, 25.969], [7.026, 9.668, 16.4], [10.122, 7.728, 21.833], [4.746, 4.35, 21.948], [2.636, 7.546, 21.611], [1.149, 6.347, 22.217], [2.064, 8.648, 15.594], [2.689, 5.986, 25.963], [7.562, 9.424, 20.844], [10.38, 2.484, 25.912], [6.01, 1.497, 15.445], [7.941, 5.98, 25.964], [2.682, 9.485, 25.967], [10.334, 7.737, 23.956], [9.085, 7.733, 25.542], [9.029, 9.466, 22.299], [6.498, 9.481, 24.442], [6.172, 5.865, 18.975], [9.086, 0.73, 25.544], [3.218, 1.678, 18.827], [7.612, 4.228, 24.153], [4.082, 10.389, 20.323], [1.127, 0.749, 20.265], [3.832, 0.732, 25.542], [5.085, 0.731, 23.958], [7.614, 0.729, 24.156], [2.13, 2.474, 20.474], [5.085, 7.73, 23.955], [3.833, 7.734, 25.539], [3.835, 4.233, 25.544], [0.38, 9.705, 18.963], [6.249, 9.777, 22.352], [6.18, 2.635, 22.333], [1.249, 5.986, 24.436], [5.249, 0.963, 21.801], [9.273, 9.255, 17.64], [6.499, 5.98, 24.441], [7.613, 7.732, 24.154], [5.085, 4.232, 23.959], [10.336, 0.732, 23.956], [1.241, 9.289, 22.36], [10.382, 5.985, 25.909], [7.935, 2.3, 19.565], [4.412, 7.587, 17.032], [6.744, 0.867, 20.407], [2.363, 7.737, 24.148], [2.364, 0.736, 24.151], [3.616, 7.571, 19.88], [6.498, 2.478, 24.442], [7.573, 6.053, 20.74], [1.246, 9.486, 24.437], [6.25, 7.783, 20.719], [10.293, 0.588, 21.829], [10.377, 9.486, 25.912], [1.249, 2.485, 24.439], [2.688, 2.485, 25.968], [4.502, 4.286, 19.906], [0.854, 8.161, 20.179], [8.704, 7.697, 20.374], [6.379, 5.548, 22.214], [5.124, 9.481, 25.91], [9.086, 4.23, 25.54], [5.13, 2.481, 25.916], [5.131, 5.985, 25.915], [7.934, 9.482, 25.975], [2.364, 4.234, 24.153], [8.396, 4.26, 20.258], [10.006, 4.03, 21.664], [10.335, 4.231, 23.954], [5.302, 7.799, 19.02], [0.968, 2.395, 22.303], [0.519, 0.776, 17.402], [10.167, 2.156, 16.781], [9.325, 10.444, 20.045], [7.857, 9.881, 17.645], [5.142, 0.151, 15.936], [5.359, 4.474, 18.622], [6.376, 6.456, 14.464], [3.209, 8.78, 13.235], [7.042, 9.124, 18.771], [5.162, 9.481, 14.733], [0.857, 7.545, 13.593], [7.718, 7.255, 12.47], [3.536, 0.682, 15.903], [2.905, 7.149, 16.295], [2.197, 2.144, 12.797], [8.367, 2.972, 12.812], [7.046, 3.395, 13.715], [3.138, 6.096, 15.021], [3.583, 0.188, 18.875], [2.426, 9.774, 18.463], [4.799, 10.261, 17.959], [0.92, 4.005, 20.289], [0.792, 3.21, 16.122], [3.642, 5.945, 22.13], [6.419, 3.346, 18.686], [7.937, 0.88, 17.979], [3.914, 4.061, 12.503], [6.375, 6.676, 13.033], [9.148, 5.884, 22.061], [5.922, 3.612, 10.505], [9.088, 2.188, 21.375]]}, "structure_after_r2SCAN": {"cell_angstrom": [10.5, 10.5, 31.0], "elements": "Si Si O O O O Si Si O Si Si Si O O Si O O O O O Si Si Si O Si Si O O Si Si O Si O O O O O Si Si O O O O O O O O O O O Si O Si O O O Si O O O Si O O O O O O O O Si Si O O O O O Hf Hf Hf O O O Hf O O O O O Hf O Hf O Hf O O O O Hf O O Hf O Hf Hf Hf O O Hf Hf O Hf O O O O O Hf O O O O O Hf Hf Hf O Hf O Hf O O O O O O Hf O O O O O Hf O Hf O O Tc O P Tc P O O O O O O O Tc O Tc O O P O O O O O O O O P O O O", "tags": "11101110100010000010101010011111000100001110011001001010010111100110010111211111121212222121212112221222111211222212111221212112221111222222112111111111111111111111111111111111", "positions_angstrom": [[1.535, 0.68, 12.261], [8.16, 0.982, 8.956], [1.748, 5.68, 9.294], [2.651, 1.291, 7.021], [9.934, 3.636, 13.414], [-0.031, 1.025, 12.117], [1.964, 8.664, 14.071], [8.625, 1.405, 5.912], [1.904, 6.417, 17.439], [2.862, 2.906, 6.952], [1.826, 6.92, 8.305], [10.411, 3.842, 5.862], [5.983, 5.32, 12.461], [6.499, 3.457, 7.185], [7.624, 4.631, 7.229], [4.256, 3.054, 6.03], [7.015, 5.874, 6.405], [8.949, 10.359, 5.489], [9.019, 9.241, 11.955], [7.37, 8.236, 5.364], [9.154, 0.3, 11.596], [3.783, 0.12, 7.059], [2.778, 4.515, 9.647], [3.461, 9.398, 6.028], [8.753, 7.771, 11.31], [7.291, 8.768, 8.57], [8.755, 1.414, 7.555], [5.377, 7.563, 11.997], [1.049, 6.549, 12.242], [7.458, 3.835, 9.999], [8.031, 1.3, 12.295], [3.774, 7.921, 11.961], [2.096, 7.242, 5.158], [6.136, 8.044, 7.68], [7.091, 1.838, 5.426], [1.334, 4.96, 12.598], [9.135, 4.276, 6.775], [0.604, 6.722, 5.646], [6.324, 7.329, 6.216], [3.176, 3.6, 8.41], [2.054, 3.488, 10.643], [8.894, 3.834, 17.614], [7.57, 2.328, 9.513], [7.843, 4.937, 8.793], [9.776, 2.42, 5.28], [7.865, 8.012, 9.932], [1.709, 8.375, 9.118], [1.421, 3.504, 6.445], [3.222, 7.095, 7.481], [8.448, 3.94, 11.304], [3.409, 7.758, 6.003], [8.639, 8.682, 7.611], [4.942, 4.564, 11.488], [4.869, 7.239, 5.494], [3.889, 8.885, 10.694], [10.0, 7.893, 5.381], [8.78, 8.806, 5.962], [1.572, 10.122, 13.48], [7.026, 10.352, 8.818], [10.176, 6.91, 11.339], [2.264, 3.637, 12.244], [8.783, 2.188, 15.027], [2.49, 6.978, 11.582], [5.224, 0.85, 6.834], [3.758, 9.966, 8.52], [2.034, 0.085, 10.779], [4.058, 5.268, 10.314], [0.204, 5.249, 5.025], [0.657, 6.54, 7.263], [2.761, 9.499, 9.74], [5.748, 2.313, 6.313], [9.247, 0.408, 9.984], [4.319, 5.419, 17.08], [3.324, 3.288, 21.405], [7.565, 3.297, 25.685], [6.622, 10.481, 16.117], [9.74, 8.525, 21.57], [4.376, 5.159, 21.68], [2.256, 8.335, 21.325], [0.769, 7.144, 21.938], [2.088, 8.422, 15.653], [2.315, 6.802, 25.678], [7.206, 10.24, 20.562], [10.007, 3.3, 25.628], [5.559, 2.487, 15.542], [7.567, 6.796, 25.68], [2.309, 10.301, 25.682], [9.961, 8.553, 23.671], [8.712, 8.549, 25.258], [8.664, 10.286, 22.011], [6.125, 10.297, 24.157], [5.815, 6.694, 18.661], [8.713, 1.546, 25.26], [2.922, 2.422, 18.568], [7.238, 5.044, 23.868], [3.696, 11.12, 20.088], [0.762, 1.529, 19.983], [3.459, 1.548, 25.258], [4.711, 1.547, 23.673], [7.24, 1.545, 23.872], [1.751, 3.253, 20.19], [4.712, 8.546, 23.671], [3.459, 8.55, 25.255], [3.461, 5.049, 25.259], [0.003, 10.444, 18.709], [5.889, 10.603, 22.053], [5.82, 3.444, 22.037], [0.876, 6.802, 24.152], [4.887, 1.782, 21.522], [8.917, 10.033, 17.284], [6.125, 6.796, 24.156], [7.239, 8.548, 23.87], [4.711, 5.047, 23.675], [9.962, 1.548, 23.672], [0.868, 10.105, 22.069], [10.008, 6.801, 25.625], [7.603, 3.091, 19.289], [4.354, 8.034, 16.831], [6.365, 1.702, 20.078], [1.989, 8.552, 23.863], [1.99, 1.551, 23.866], [3.211, 8.314, 19.573], [6.124, 3.294, 24.158], [7.205, 6.875, 20.43], [0.873, 10.302, 24.152], [5.894, 8.608, 20.392], [9.938, 1.384, 21.554], [10.003, 10.302, 25.627], [0.876, 3.3, 24.154], [2.314, 3.301, 25.683], [4.138, 5.123, 19.583], [0.483, 8.938, 19.916], [8.346, 8.519, 20.09], [6.005, 6.354, 21.892], [4.75, 10.297, 25.625], [8.712, 5.045, 25.255], [4.756, 3.297, 25.631], [4.758, 6.801, 25.631], [7.56, 10.297, 25.69], [1.99, 5.05, 23.868], [8.031, 5.053, 19.946], [9.647, 4.842, 21.371], [9.962, 5.046, 23.669], [4.865, 8.768, 18.731], [0.606, 3.206, 22.004], [0.072, 1.6, 17.184], [9.671, 2.832, 16.412], [8.963, 11.255, 19.743], [7.519, 10.68, 17.34], [4.824, 0.996, 15.668], [5.086, 5.309, 18.393], [6.278, 6.959, 14.384], [3.446, 8.448, 13.434], [6.736, 9.968, 18.48], [4.951, 10.73, 14.173], [0.912, 7.529, 13.525], [7.769, 6.974, 12.323], [3.176, 1.338, 15.739], [3.073, 6.884, 16.346], [2.082, 2.122, 12.784], [8.47, 3.017, 12.966], [7.2, 3.712, 13.758], [3.068, 6.007, 14.905], [3.203, 0.92, 18.636], [2.004, 10.579, 18.21], [4.402, 10.865, 17.749], [0.536, 4.774, 19.969], [0.326, 3.816, 15.712], [3.259, 6.731, 21.842], [6.073, 4.152, 18.362], [7.675, 1.69, 17.618], [3.86, 3.904, 12.484], [6.347, 6.77, 12.959], [8.762, 6.686, 21.759], [5.947, 3.727, 10.563], [8.732, 2.993, 21.072]]}, "run_times": ["melt and quench of 2 cells with the learned potential PET-MAD, 64 runs (176 atoms): 3,109 to 8,227 s each on 4 vCPUs (AMD EPYC, Intel Xeon).", "r²SCAN relaxation, 126 runs (176 atoms): 161 to 2,006 s each on 16 vCPUs (AMD EPYC, Intel Xeon).", "HSE06 single point, 3 runs (176 atoms): 823 to 1,023 s each on 16 vCPUs (AMD EPYC)."]}